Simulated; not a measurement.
{"formula": "Y2AgGa8", "space_group": "P4/mmm", "property": "orbital make-up of the electronic states", "method": {"name": "r²SCAN, with Löwdin's projections of the states", "program": "our DFT code", "known_error": "In our tests on 61 crystals, our DFT code and VASP agreed within 0.05 eV on a centre and 1 point on a share nine times in ten, but another choice of orbitals often changes a share by 10 to 60% of itself, and typically moves a centre by 0.1 eV, or by 0.3 for an early metal's d and 0.7 for a metal's p."}, "notes": ["Our DFT code projects the states on free atoms' orbitals, made orthogonal by Löwdin's method, and our own script averages over energy, so counts and shares are approximate.", "A shell's centre is the mean energy of the middle 80% of its filled states, over all its element's atoms, and its marks are the means around their 10% and 90% points. Its count includes its share of the bonds, so a formally empty shell has one too.", "Energies are from the Fermi level, and states are counted down to −12 eV, or −17 for Y 4d, Ga 4s and Ga 4p. A shell may have gaps between its marks, so its centre is a mean and needn't be a level. Weight in a distant band can pull a mark far out, and the centre too.", "Densities of states are of both spins, and are converged to about 5%, except beside narrow peaks and in dips. Those at the Fermi level are averaged over about 0.1 eV, so beside a steep edge they take in its tail.", "The rest of the states lies in shells that aren't named, such as most elements' outer s, or in no orbital, as between the atoms. Most metals' empty p shells aren't projected on, so their neighbours' counts and shares take in part of that weight.", "The d shell of Y is wide enough to take in part of the neighbours' states, so its weight in the filled states and at the Fermi level can be too high."], "values": {"filled_shells": {"Y 4d": {"electrons_per_atom": 2.4, "centre_eV": -2.89, "lower_mark_eV": -7.0, "upper_mark_eV": -0.6}, "Ag 4d": {"electrons_per_atom": 9.6, "centre_eV": -6.34, "lower_mark_eV": -7.4, "upper_mark_eV": -4.9}, "Ga 4s": {"electrons_per_atom": 1.2, "centre_eV": -6.25, "lower_mark_eV": -9.3, "upper_mark_eV": -2.0}, "Ga 4p": {"electrons_per_atom": 1.9, "centre_eV": -3.47, "lower_mark_eV": -8.1, "upper_mark_eV": -0.8}}, "states_at_the_fermi_level_per_eV_per_atom": 0.34, "mean_states_per_eV_per_atom_in_ranges_from_the_fermi_level": {"−1.5 to 0 eV": 0.34, "−0.3 to 0 eV": 0.32, "0 to 0.3 eV": 0.33, "0 to 1.5 eV": 0.37}, "shares_at_the_fermi_level_percent": {"Ga 4p": 52, "Y 4d": 22, "Ga 4s": 20, "Ag 4d": 2, "the rest": 3}, "states_at_the_fermi_level_per_eV_per_atom_of_its_element": {"Y 4d": 0.41, "Ag 4d": 0.087, "Ga 4s": 0.091, "Ga 4p": 0.24}}, "structure": {"cell": {"a": 4.368, "c": 11.094}, "sites": [["Y", "2g", 0, 0, 0.3146], ["Ag", "1a", 0, 0, 0], ["Ga", "2e", 0, 0.5, 0.5], ["Ga", "2h", 0.5, 0.5, 0.3059], ["Ga", "4i", 0, 0.5, 0.1314]], "relaxed_in": "r²SCAN", "starting_structure": "a calculated one from the Alexandria database"}, "ground_state": {"method": "r²SCAN", "program": "our DFT code", "energy_above_hull_meV_per_atom": 86, "magnetic_order": "none"}, "notes_on_the_results": {"notes": ["Within 1.5 eV of the Fermi level the density of states, per eV and atom and averaged over about 0.1 eV, is highest (0.47) at +0.60 eV. Within 1.5 eV of the Fermi level it is lowest (0.31) at the upper end of that range."]}, "run_times": {"this_property": ["Our DFT code, r²SCAN single point with density of states (11 atoms, 256 k-points, 1,350-point k-mesh for the density of states): 18 s on 16 vCPUs (AMD EPYC)."]}}